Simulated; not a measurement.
{"formula": "YCo9Ge4", "space_group": "I4/mcm", "property": "electric field gradients and quadrupole couplings", "method": {"name": "r²SCAN", "program": "dft", "known_error": "In our tests on 74 crystals, none a known magnet or with a U, 83 quadrupole couplings lay typically 10% from the measured ones, but small ones can be far off, and in four salts with nearly degenerate d orbitals Fe's Mössbauer splittings were mostly 1.6 to 3 times too large."}, "notes": ["The gradients are for atoms at rest. Vzz is the tensor's principal value of largest size. A coupling is the size of eQVzz/h, for the isotope's tabulated quadrupole moment Q (Stone, IAEA, INDC(NDS)-0833, 2021). A site's number counts its element's sites in the structure's order.", "The gradients are those of the magnetic state, whose order, uneven filling of the orbitals or slight distortion can give a site a gradient or an asymmetry that the structure's symmetry forbids. Where it makes a site's atoms differ, the largest is given. An NQR line leaves out the hyperfine field of that order, which would split it.", "The remaining notes are on the crystal's structure and ground state.", "r²SCAN puts the magnetic metals Cr, Fe and Co too low in energy beside many of their compounds, so one that has been made can seem unstable, most of all where that element is among its competing phases.", "r²SCAN can give a metal moments that are too large, or that the real one lacks, and can choose the wrong order."], "caution": "Some of these results are doubtful; see the notes after them.", "structure": {"cell": {"a": 7.798, "c": 11.93}, "sites": [["Y", "4a", 0, 0, 0.25], ["Co", "4d", 0, 0.5, 0], ["Co", "16k", 0.0649, 0.1972, 0], ["Co", "16l", 0.1237, 0.6237, 0.3225], ["Ge", "16l", 0.1718, 0.6718, 0.1295]], "relaxed_in": "r²SCAN", "starting_structure": "a guess, made by putting other elements into another crystal's structure, and relaxing or resizing it with learned potentials"}, "values": {"sites": {"Y": {"Vzz_1e21_V_per_m2": 2.54, "asymmetry": 0.0}, "Co1": {"Vzz_1e21_V_per_m2": 1.49, "asymmetry": 0.65, "Vzz_axis": "at right angles to c", "isotope": "59Co", "quadrupole_coupling_size_MHz": 15.1, "highest_NQR_line_MHz": 3.1}, "Co2": {"Vzz_1e21_V_per_m2": 3.32, "asymmetry": 0.89, "Vzz_axis": "at right angles to c", "isotope": "59Co", "quadrupole_coupling_size_MHz": 33.7, "highest_NQR_line_MHz": 6.61}, "Co3": {"Vzz_1e21_V_per_m2": 4.59, "asymmetry": 0.39, "Vzz_axis": "at 29° to its shortest bond (to Ge)", "isotope": "59Co", "quadrupole_coupling_size_MHz": 46.7, "highest_NQR_line_MHz": 9.84}, "Ge": {"Vzz_1e21_V_per_m2": -6.23, "asymmetry": 0.28, "isotope": "73Ge", "quadrupole_coupling_size_MHz": 29.5, "highest_NQR_line_MHz": 4.89}}}, "ground_state": {"method": "r²SCAN", "program": "dft", "energy_above_hull_meV_per_atom": 53, "magnetic_order": "ferromagnetic", "kind_of_order_is_decided_in_this_method": false}, "notes_on_the_results": {"notes": ["By Löwdin's projections, Co1's d orbitals hold 7.83 electrons, and dxy + dx²−y² − (dxz + dyz)/2 − dz² is +0.14, with z along the axis of Vzz; Co2's d orbitals hold 7.78 electrons, and dxy + dx²−y² − (dxz + dyz)/2 − dz² is +0.06, with z along the axis of Vzz; Co3's d orbitals hold 7.96 electrons, and dxy + dx²−y² − (dxz + dyz)/2 − dz² is +0.11, with z along the axis of Vzz. These counts move charge from anions to cations, so they compare only between sites with like neighbours, and to about 0.03 electron. A positive imbalance makes Vzz more positive, but uneven p orbitals, which aren't counted, often outweigh it.", "At Y and Ge, a coarser mesh of k-points may change the gradient by up to a quarter, or by 0.04 × 10²¹ V/m² where it is small.", "Where the asymmetry is near 1, Vzz's sign and axis say little.", "The remaining notes are on the crystal's structure and ground state.", "The magnetic order is undecided, since the lowest states are too close to rank with confidence."]}, "run_times": {"this_property": ["r²SCAN single point with electric field gradients, 2 runs (28 atoms, spin-polarised): 82 s (144 k-points) and 2.2 min (7×7×7 k-mesh) on 16 vCPUs (Intel Xeon).", "r²SCAN single point (28 atoms, 300 k-points, spin-polarised): 2.9 min on 16 vCPUs (Intel Xeon).", "Together these used 1.7 vCPU-hours."]}}